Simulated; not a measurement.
{"formula": "Au5ZnAl2", "space_group": "C2/c", "property": "electric field gradients and quadrupole couplings", "method": {"name": "r²SCAN", "program": "dft", "known_error": "These runs use's own PAW data, which differ from the ground state's."}, "notes": ["The gradients are for atoms at rest. Vzz is the tensor's principal value of largest size. A coupling is the size of eQVzz/h, for the isotope's tabulated quadrupole moment Q (Stone, IAEA, INDC(NDS)-0833, 2021). A site's number counts its element's sites in the structure's order.", "Spin–orbit coupling is left out, which can move the gradients at and beside Au. In our tests it moved some heavy elements' by next to nothing, and Bi's in Bi₂Se₃ by over half."], "caution": "Some of these results are doubtful; see the notes after them.", "values": {"sites": {"Au1": {"Vzz_1e21_V_per_m2": 27.1, "asymmetry": 0.82, "Vzz_axis": "at 50° to its shortest bond (to Al)", "isotope": "197Au", "quadrupole_coupling_size_MHz": 359, "highest_NQR_line_MHz": 198}, "Au2": {"Vzz_1e21_V_per_m2": -11.3, "asymmetry": 0.72, "Vzz_axis": "at 71° to its shortest bond (to Al)", "isotope": "197Au", "quadrupole_coupling_size_MHz": 149, "highest_NQR_line_MHz": 80.6}, "Au3": {"Vzz_1e21_V_per_m2": -8.96, "asymmetry": 0.45, "Vzz_axis": "at 44° to its shortest bond (to Zn)", "isotope": "197Au", "quadrupole_coupling_size_MHz": 118, "highest_NQR_line_MHz": 61.2}, "Zn": {"Vzz_1e21_V_per_m2": -7.99, "asymmetry": 0.65, "isotope": "67Zn", "quadrupole_coupling_size_MHz": 23.6, "highest_NQR_line_MHz": 6.61}, "Al": {"Vzz_1e21_V_per_m2": 1.25, "asymmetry": 0.98, "isotope": "27Al", "quadrupole_coupling_size_MHz": 4.41, "highest_NQR_line_MHz": 1.17}}}, "structure": {"cell": {"a": 12.598, "b": 5.18, "c": 8.817, "beta": 101}, "sites": [["Au", "4e", 0, 0.5675, 0.25], ["Au", "8f", 0.0718, 0.0592, 0.1321], ["Au", "8f", 0.2093, 0.4254, 0.6933], ["Zn", "4c", 0.25, 0.25, 0], ["Al", "8f", 0.1299, 0.2501, 0.4241]], "relaxed_in": "r²SCAN", "starting_structure": "a calculated one from the Alexandria database"}, "ground_state": {"method": "r²SCAN", "program": "dft", "energy_above_hull_meV_per_atom": 91, "magnetic_order": "none"}, "notes_on_the_results": {"notes": ["At Au2, a coarser mesh of k-points changes the gradient by 5%.", "At Au3, a coarser mesh of k-points changes the gradient by 5%.", "By Löwdin's projections in the DFT code, Au1's d orbitals hold 9.71 electrons, and dxy + dx²−y² − (dxz + dyz)/2 − dz² is −0.01, with z along the axis of Vzz; Au2's d orbitals hold 9.69 electrons, and dxy + dx²−y² − (dxz + dyz)/2 − dz² is +0.04, with z along the axis of Vzz; Au3's d orbitals hold 9.67 electrons, and dxy + dx²−y² − (dxz + dyz)/2 − dz² is +0.02, with z along the axis of Vzz. These counts move charge from anions to cations, so they compare only between sites with like neighbours, and to about 0.03 electron. A positive imbalance makes Vzz more positive, but uneven p orbitals, which aren't counted, often outweigh it.", "The gradient at Au1, Au2 and Au3 is less sure than the known error says. Those of linear gold(I) were 11 to 38% too small, and those of square-planar gold(III) up to 1.9 mm/s off, most of all where the measured one is near zero.", "At Zn and Al, a coarser mesh of k-points may change the gradient by up to a quarter, or by 0.04 × 10²¹ V/m² where it is small.", "Where the asymmetry is near 1, Vzz's sign and axis say little."]}, "run_times": {"this_property": ["r²SCAN single point with electric field gradients (16 atoms, 750 k-points): 1.8 min on 16 vCPUs (Intel Xeon).", "r²SCAN single point with electric field gradients on a coarser k-mesh as a check (16 atoms, 360 k-points): 3.3 min on 4 vCPUs (Intel Xeon).", "r²SCAN single point (16 atoms, 360 k-points): 37 s on 16 vCPUs (Intel Xeon).", "Together these used 51 vCPU-minutes."]}}